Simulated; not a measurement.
{"formula": "Rb3Cu2CoF9", "space_group": "Cm", "property": "band gap", "method": {"name": "HSE06, without phonons or spin–orbit coupling", "program": "dft", "known_error": "In our tests on 44 magnetic insulators of 3d metals, HSE06 missed the measured gap, mostly an edge of absorption, by 0.7 eV on average, and was usually too wide."}, "notes": ["The least direct gap is taken within one spin.", "HSE06's band edges were sought on its k-mesh, at points where the ground state's bands lie at or near their edges, and where its own levels pointed to a narrower gap. So a place that symmetry doesn't fix is usually taken from those bands, and is only rough.", "Excitations within a partly filled d shell can absorb light far below this gap.", "Coordinates of k are in the reciprocal axes of the conventional cell.", "The remaining notes are on the crystal's structure and ground state.", "r²SCAN+U can choose the wrong magnetic order, or give one to a crystal that really has none.", "With a U, an order of the d orbitals can distort a crystal far more than it really does."], "structure": {"cell": {"a": 10.147, "b": 5.774, "c": 7.141, "beta": 91.18}, "sites": [["Rb", "2a", 0, 0, 0], ["Rb", "2a", 0.3277, 0, 0.6676], ["Rb", "2a", 0.6584, 0, 0.3312], ["Cu", "2a", 0.3289, 0, 0.1678], ["Cu", "2a", 0.6668, 0, 0.8305], ["Co", "2a", 0.9914, 0, 0.501], ["F", "2a", 0.1475, 0, 0.3372], ["F", "2a", 0.5202, 0, 0.9858], ["F", "2a", 0.8194, 0, 0.6726], ["F", "4b", 0.0741, 0.2473, 0.6648], ["F", "4b", 0.2572, 0.2383, 0.0044], ["F", "4b", 0.4048, 0.2416, 0.3305]], "relaxed_in": "r²SCAN+U (U = 2.3 eV on Co)", "starting_structure": "a calculated one from the Alexandria database"}, "values": {"band_gap_eV": 3.03, "gap_type": "between opposite spins", "valence_top_at": "zone-boundary point k = (1, 0, 0)", "conduction_bottom_at": "zone-boundary point k = (0.5, 0.5, 0)", "least_direct_gap_eV": 3.67, "least_direct_gap_at": "near k = (0, 0.51, 0)", "sizes_of_the_largest_moments_within_atomic_spheres_μB": {"Co": 2.62, "Cu": 0.82}}, "ground_state": {"method": "r²SCAN+U", "program": "dft", "energy_above_hull_meV_per_atom": 18, "band_gap_eV": 0.68, "magnetic_order": "ferrimagnetic"}, "notes_on_the_results": {"notes": ["The valence top is in the minority spin, and the conduction bottom in the other.", "The remaining notes are on the crystal's structure and ground state.", "The crystal's relaxation began in space group P-3m1 with 15 atoms in the primitive cell, and didn't keep that symmetry."]}, "run_times": {"this_property": ["HSE06 single point with band energies (15 atoms, 36 k-points, bands at 6 k-points, spin-polarised): 77 s on 16 vCPUs (Intel Xeon)."]}}